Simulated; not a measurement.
{"formula": "SrRuIn4", "space_group": "Cmcm", "property": "optical response and colour of a metal", "method": {"name": "r²SCAN", "program": "dft", "known_error": "In our tests on 21 metals, its reflectance near 633 nm missed the measured one by 4 percentage points in the median, but by 19 to 28 in copper, TiN and AuAl₂, and in an earlier test by 38 in VN."}, "notes": ["The spectrum is that of independent particles, without local fields or spin–orbit coupling. The free electrons' damping isn't calculated, but taken as 0.1 eV. The transitions between bands are smeared by 0.1 eV, and their lifetimes, which would smooth peaks and dips, are left out.", "A reflectance is a flat surface's at normal incidence, and the colour is that of its mirror reflection in daylight. They and ε are means over polarisations. The film is free-standing and has that mean ε, and the sunlight is AM1.5G. The sphere is far smaller than the wavelength, and a value for a range is a mean over photon energy.", "The lowest plasmon is taken as the first energy at which ε₁ rises through zero with an ε₂ under 2, or under 5 if that zero is sharp. The strongest peak of energy loss can lie far higher. Over 8 eV ε₁ often grazes zero, so the plasmon can be many eV wide, and another zero could have counted. Its energy hasn't been tested against measurement."], "structure": {"cell": {"a": 4.515, "b": 17.474, "c": 7.455}, "sites": [["Sr", "4c", 0, 0.3772, 0.25], ["Ru", "4c", 0, 0.7256, 0.25], ["In", "4a", 0, 0, 0], ["In", "4c", 0, 0.5736, 0.25], ["In", "8f", 0, 0.1879, 0.0504]], "relaxed_in": "r²SCAN", "starting_structure": "a calculated one from the Alexandria database"}, "values": {"unscreened_plasma_energy_of_free_electrons_eV": 3.99, "least_unscreened_plasma_energy_over_polarisations_eV": 3.49, "polarisation_of_plasmon_and_onset": "along a", "lowest_plasmon_eV": 11.7, "interband_onset_eV": null, "reflectance_percent": {"450 nm": 57, "550 nm": 61, "633 nm": 61, "650 nm": 61}, "permittivity_at_633_nm": {"ε1": -6.2, "ε2": 19}, "interband_ε2": {"0.5 eV": 93, "0.75 eV": 59, "1 eV": 39, "1.25 eV": 28, "1.5 eV": 22, "2 eV": 18, "3 eV": 10, "5 eV": 5.5}, "plasmonic_quality_−ε1/ε2_at_633_nm": 0.34, "colour_CIELAB": {"L*": 82, "a*": -1, "b*": 3, "C*": 3}, "sunlight_absorbed_by_an_opaque_piece_percent": 35, "daylight_through_a_10_nm_film_percent": 25, "width_of_hyperbolic_range_eV": 0.0, "absorption_of_a_small_sphere_in_water_um2_per_um3": {"400 to 700 nm": 19, "700 to 1350 nm": 5.0}, "mean_interband_ε2_from_800_to_2500_nm": 44}, "ground_state": {"method": "r²SCAN", "program": "dft", "energy_above_hull_meV_per_atom": 123, "magnetic_order": "none"}, "notes_on_the_results": {"notes": ["The free electrons' plasma energy is 3.99 eV (4.7 along a, 3.5 along b and 3.7 along c). The plasmon is given for light polarised along a, where the crystal conducts best. With the transitions between bands, the lowest plasmon lies at 11.70 eV, where that polarisation's ε₁ rises through zero and ε₂, with the free electrons' part, is 0.56.", "For light polarised along a, the ε₂ of the transitions between bands is already over 1 at 0.3 eV, the lowest energy that is looked at, so no onset is given. A clear window, in which it stays under 1 just above the plasmon, is looked for only where the plasmon lies under 5 eV.", "At 633 nm, by axis, ε is −10 + 16i along a, 0.75 + 20i along b and −9.3 + 19i along c. Depending on the polarisation, it reflects 65% along a, 53% along b and 64% along c, a contrast of 12 points.", "The absorption of a small sphere of it in water has no strong, clear peak between 0.5 and 5 eV, but rises to 91 μm² per μm³ by 5 eV. The sphere's plasmon needs ε₁ near −3.5 and a small ε₂.", "From 1.90 eV to 2.04 eV, ε₁ is negative for one polarisation and positive for another. But to count as hyperbolic it has to be larger in size than ε₂ in both, and no such range is 0.05 eV wide. Within that stretch it comes nearest at 1.96 eV, where ε is −10 + 16i along a, 0.76 + 20i along b and −9.3 + 19i along c."]}, "run_times": {"this_property": ["r²SCAN single point with independent-particle optics (12 atoms, 240 k-points, 120-point k-mesh for the optics, 183 bands, k·p interpolation between the k-points): 3.6 min on 4 vCPUs (Intel Xeon)."]}}